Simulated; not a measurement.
{"formula": "SrPt3Ge", "space_group": "Cmcm", "property": "optical response and colour of a metal", "method": {"name": "r²SCAN", "program": "dft", "known_error": "In our tests on 21 metals, its reflectance near 633 nm missed the measured one by 4 percentage points in the median, but by 19 to 28 in copper, TiN and AuAl₂, and in an earlier test by 38 in VN."}, "notes": ["The spectrum is that of independent particles, without local fields or spin–orbit coupling. The free electrons' damping isn't calculated, but taken as 0.1 eV. The transitions between bands are smeared by 0.1 eV, and their lifetimes, which would smooth peaks and dips, are left out.", "A reflectance is a flat surface's at normal incidence, and the colour is that of its mirror reflection in daylight. They and ε are means over polarisations. The film is free-standing and has that mean ε, and the sunlight is AM1.5G. The sphere is far smaller than the wavelength, and a value for a range is a mean over photon energy.", "The lowest plasmon is taken as the first energy at which ε₁ rises through zero with an ε₂ under 2, or under 5 if that zero is sharp. The strongest peak of energy loss can lie far higher. Over 8 eV ε₁ often grazes zero, so the plasmon can be many eV wide, and another zero could have counted. Its energy hasn't been tested against measurement."], "caution": "The crystal's structure or ground state is in some doubt; see the notes after the results.", "structure": {"cell": {"a": 6.049, "b": 10.915, "c": 5.862}, "sites": [["Sr", "4c", 0, 0.2416, 0.25], ["Pt", "4c", 0, 0.68, 0.25], ["Pt", "8e", 0.274, 0, 0], ["Ge", "4c", 0, 0.897, 0.25]], "relaxed_in": "r²SCAN", "starting_structure": "a guess, made by putting other elements into another crystal's structure, and relaxing or resizing it with learned potentials"}, "values": {"unscreened_plasma_energy_of_free_electrons_eV": 2.78, "least_unscreened_plasma_energy_over_polarisations_eV": 2.47, "polarisation_of_plasmon_and_onset": "along a", "lowest_plasmon_eV": 12.67, "interband_onset_eV": null, "reflectance_percent": {"450 nm": 52, "550 nm": 52, "633 nm": 55, "650 nm": 56}, "permittivity_at_633_nm": {"ε1": -1.4, "ε2": 19}, "interband_ε2": {"0.5 eV": 36, "0.75 eV": 37, "1 eV": 37, "1.25 eV": 43, "1.5 eV": 30, "2 eV": 18, "3 eV": 12, "5 eV": 5.2}, "plasmonic_quality_−ε1/ε2_at_633_nm": 0.08, "colour_CIELAB": {"L*": 78, "a*": 1, "b*": 0, "C*": 1}, "sunlight_absorbed_by_an_opaque_piece_percent": 43, "daylight_through_a_10_nm_film_percent": 25, "width_of_hyperbolic_range_eV": 0.0, "absorption_of_a_small_sphere_in_water_um2_per_um3": {"400 to 700 nm": 17, "700 to 1350 nm": 4.1}, "mean_interband_ε2_from_800_to_2500_nm": 37}, "ground_state": {"method": "r²SCAN", "program": "dft", "energy_above_hull_meV_per_atom": 0, "magnetic_order": "none"}, "notes_on_the_results": {"notes": ["The free electrons' plasma energy is 2.78 eV (3.1 along a, 2.8 along b and 2.5 along c). The plasmon is given for light polarised along a, where the crystal conducts best. That polarisation's ε₁ first rises through zero at 0.37 eV, but with an ε₂ of 54 that is too damped to count as a plasmon. The lowest zero that is sharp, or has little loss, is the plasmon at 12.67 eV.", "Up to 8 eV, the mean ε₂ of the transitions between bands has a local peak of 43 at 1.2 eV. For light polarised along a, the ε₂ of the transitions between bands is already over 1 at 0.3 eV, the lowest energy that is looked at, so no onset is given. A clear window, in which it stays under 1 just above the plasmon, is looked for only where the plasmon lies under 5 eV.", "At 633 nm, by axis, ε is 1.0 + 18i along a, −7.6 + 16i along b and 2.3 + 22i along c. Depending on the polarisation, it reflects 51% along a, 61% along b and 54% along c, a contrast of 10 points.", "The absorption of a small sphere of it in water has no strong, clear peak between 0.5 and 5 eV, but rises to 77 μm² per μm³ by 5 eV. The sphere's plasmon needs ε₁ near −3.5 and a small ε₂.", "From 0.70 eV to 2.61 eV, ε₁ is negative for one polarisation and positive for another, and that is the widest of several such stretches. But to count as hyperbolic it has to be larger in size than ε₂ in both, and no such range is 0.05 eV wide. Within that stretch it comes nearest at 1.48 eV, where ε is −3.9 + 24i along a, −20 + 41i along b and 11 + 27i along c.", "The remaining notes are on the crystal's structure and ground state.", "Learned potentials relaxed some other structures of this formula and put them higher, and DFT didn't calculate them, so one may still be lower."]}, "run_times": {"this_property": ["r²SCAN single point with independent-particle optics (10 atoms, 300 k-points, 177 bands, k·p interpolation between the k-points): 2.5 min on 4 vCPUs (AMD EPYC)."]}}